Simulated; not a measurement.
{"series": "Core levels of the products of the adsorption of chlorinating gases on amorphous HfO₂ with 6.7 OH per nm²", "what_changes": "the gas", "about": "These values are gathered from the members' own records, and the series may have further members that aren't given here. A pair of members is compared in the methods that have both. The methods disagree on it if two put it in opposite orders, each by more than any stated margin, and it's otherwise too close to tell if one is within that margin. Signs are counted likewise. A percentage is null where the mean size is within the margin. Agreement between methods doesn't show that they're right.", "quantities": [{"quantity": "Cl 2p3/2 binding energy from the clean face's vacuum level, in eV", "methods_and_checks": ["Plane-wave PAW DFT in VASP 6.6.1, as the difference of total energies with and without a core hole, corrected on a surface for the hole's periodic images. Each functional takes the same structure, which r²SCAN+rVV10 in our DFT code relaxed, mostly from a learned potential's proposal. Each element's binding energies are tied to one measured line, so the functionals' agreement on their size shows little, and it's their changes between members that test them. The runs have a frozen core, and on our test molecules r²SCAN's 2p shifts of Al, Si, P and S were on average 6 to 7% larger than all-electron PySCF's, by up to 0.6 eV, and some metals' were off by as large a share or more. A small shift whose initial- and final-state parts nearly cancel can be off by a larger one. A member with unlike atoms of an element gives the sort that its note names. Unless the quantity names an element, that atom can be of another element from one member to the next, as the one that binds comes first. Outside metals each face has its own zero, its vacuum level, so a change of binding energy between faces includes that of their potentials, and spectra wouldn't show it as it stands. Members can differ in their site and coverage, and their own records have the known errors."], "members": [{"member": "HCl", "note": "2p3/2 of Cl, bonded to Hf of the surface; its sort is unchecked against measurements", "r²SCAN": 202.97, "HSE06": 203.02, "PBEsol": 203.01}, {"member": "SOCl2", "note": "2p3/2 of Cl, bonded to Hf of the surface; its sort is unchecked against measurements", "r²SCAN": 201.96, "HSE06": 201.95, "PBEsol": 202.03}], "agreement": {"margin": 0.1, "all methods": {"on_each_member's_sign": {"agree": 2, "disagree": 0}, "on_each_pair's_order": {"agree": 1, "disagree": 0}}, "HSE06 against r²SCAN": {"on_each_member's_sign": {"agree": 2, "disagree": 0}, "on_each_pair's_order": {"agree": 1, "disagree": 0}, "mean_difference": 0.02, "mean_absolute_difference_as_percent_of_the_mean_size": 0.0, "mean_absolute_difference_in_changes_between_members_as_percent_of_their_mean_size": 5.9}, "PBEsol against r²SCAN": {"on_each_member's_sign": {"agree": 2, "disagree": 0}, "on_each_pair's_order": {"agree": 1, "disagree": 0}, "mean_difference": 0.055, "mean_absolute_difference_as_percent_of_the_mean_size": 0.0, "mean_absolute_difference_in_changes_between_members_as_percent_of_their_mean_size": 3.0}}}, {"quantity": "shift of the named atom's line from the free molecule's, in eV", "methods_and_checks": ["Plane-wave PAW DFT in VASP 6.6.1, as the difference of total energies with and without a core hole, corrected on a surface for the hole's periodic images. Each functional takes the same structure, which r²SCAN+rVV10 in our DFT code relaxed, mostly from a learned potential's proposal. Each element's binding energies are tied to one measured line, so the functionals' agreement on their size shows little, and it's their changes between members that test them. The runs have a frozen core, and on our test molecules r²SCAN's 2p shifts of Al, Si, P and S were on average 6 to 7% larger than all-electron PySCF's, by up to 0.6 eV, and some metals' were off by as large a share or more. A small shift whose initial- and final-state parts nearly cancel can be off by a larger one. A member with unlike atoms of an element gives the sort that its note names. Unless the quantity names an element, that atom can be of another element from one member to the next, as the one that binds comes first. Outside metals each face has its own zero, its vacuum level, so a change of binding energy between faces includes that of their potentials, and spectra wouldn't show it as it stands. Members can differ in their site and coverage, and their own records have the known errors."], "members": [{"member": "HCl", "note": "2p3/2 of Cl, bonded to Hf of the surface; counted from free HCl's Cl bonded to H; its sort is unchecked against measurements", "r²SCAN": -4.42, "HSE06": -4.37, "PBEsol": -4.38}, {"member": "SOCl2", "note": "2p3/2 of Cl, bonded to Hf of the surface; counted from free SOCl2's Cl bonded to S; its sort is unchecked against measurements", "r²SCAN": -4.47, "HSE06": -4.5, "PBEsol": -4.39}], "agreement": {"margin": 0.1, "all methods": {"on_each_member's_sign": {"agree": 2, "disagree": 0}, "on_each_pair's_order": {"agree": 0, "disagree": 0, "too_close_to_tell": 1}}, "HSE06 against r²SCAN": {"on_each_member's_sign": {"agree": 2, "disagree": 0}, "on_each_pair's_order": {"agree": 0, "disagree": 0, "too_close_to_tell": 1}, "mean_difference": 0.01, "mean_absolute_difference_as_percent_of_the_mean_size": 0.9, "mean_absolute_difference_in_changes_between_members_as_percent_of_their_mean_size": null}, "PBEsol against r²SCAN": {"on_each_member's_sign": {"agree": 2, "disagree": 0}, "on_each_pair's_order": {"agree": 0, "disagree": 0, "too_close_to_tell": 1}, "mean_difference": 0.06, "mean_absolute_difference_as_percent_of_the_mean_size": 1.3, "mean_absolute_difference_in_changes_between_members_as_percent_of_their_mean_size": null}}}, {"quantity": "shift from the substrate's own line, of a surface atom that the species has changed, in eV", "methods_and_checks": ["Plane-wave PAW DFT in VASP 6.6.1, as the difference of total energies with and without a core hole, corrected on a surface for the hole's periodic images. Each functional takes the same structure, which r²SCAN+rVV10 in our DFT code relaxed, mostly from a learned potential's proposal. Each element's binding energies are tied to one measured line, so the functionals' agreement on their size shows little, and it's their changes between members that test them. The runs have a frozen core, and on our test molecules r²SCAN's 2p shifts of Al, Si, P and S were on average 6 to 7% larger than all-electron PySCF's, by up to 0.6 eV, and some metals' were off by as large a share or more. A small shift whose initial- and final-state parts nearly cancel can be off by a larger one. A member with unlike atoms of an element gives the sort that its note names. Unless the quantity names an element, that atom can be of another element from one member to the next, as the one that binds comes first. Outside metals each face has its own zero, its vacuum level, so a change of binding energy between faces includes that of their potentials, and spectra wouldn't show it as it stands. Members can differ in their site and coverage, and their own records have the known errors."], "members": [{"member": "HCl", "note": "4f7/2 of surface Hf bonded to 6 O, and to Cl of the species; its sort is unchecked against measurements", "r²SCAN": 1.0, "HSE06": 1.06, "PBEsol": 0.92}, {"member": "SOCl2", "note": "4f7/2 of surface Hf bonded to 5 O, and to O and Cl of the species; its sort is unchecked against measurements", "r²SCAN": 0.57, "HSE06": 0.61, "PBEsol": 0.51}], "agreement": {"margin": 0.1, "all methods": {"on_each_member's_sign": {"agree": 2, "disagree": 0}, "on_each_pair's_order": {"agree": 1, "disagree": 0}}, "HSE06 against r²SCAN": {"on_each_member's_sign": {"agree": 2, "disagree": 0}, "on_each_pair's_order": {"agree": 1, "disagree": 0}, "mean_difference": 0.05, "mean_absolute_difference_as_percent_of_the_mean_size": 6.4, "mean_absolute_difference_in_changes_between_members_as_percent_of_their_mean_size": 4.7}, "PBEsol against r²SCAN": {"on_each_member's_sign": {"agree": 2, "disagree": 0}, "on_each_pair's_order": {"agree": 1, "disagree": 0}, "mean_difference": -0.07, "mean_absolute_difference_as_percent_of_the_mean_size": 8.9, "mean_absolute_difference_in_changes_between_members_as_percent_of_their_mean_size": 4.7}}}]}